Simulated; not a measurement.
{"material": "amorphous In₂₀As₉Te₇₁", "family": "selector and phase-change alloys", "design": {"base": "Te", "second": "As", "second_percent": 9, "third": "In", "third_percent": 20, "fourth": null, "fourth_percent": 0}, "nominal_atomic_percent": {"As": 9.0, "In": 20.0, "Te": 71.0}, "method": "One cell of this glass, which learned potentials quenched from the melt and DFT then relaxed. One cell's values scatter about the glass's. The melts were cooled under a load, which was chosen to bring six trial glasses near their measured densities. So fast a quench leaves more disorder than a real glass has, and the composition may really crystallise or unmix. VASP then calculated the cells in r²SCAN+rVV10 at one k-point, without spin. A cell counts as relaxed if no force is over 0.15 eV/Å. A learned potential proposes how the ions follow a strain or a field, and directions in which it slides are pinned. That can leave one cell's modulus a fifth too high. The moduli are Voigt's averages, an upper bound. Neighbours are counted within 0.4 Å of the sum of their covalent radii but not across four-membered rings, and their means are over the atoms. The mean bond length averages each kind of bond's median. The formation energy is from the elements' crystals and molecules, whose runs had their own cutoff and k-meshes, with no correction. The electrons' responses are plain r²SCAN's. The spectrum is of independent electrons on a finer mesh, with the empty bands raised by HSE06's shift. Tauc's line is fitted where α is 100,000 to 400,000 per cm. The index is at 1550 nm, from that spectrum alone. The index leaves out the defects' absorption, below the Tauc gap or under 0.25 eV in r²SCAN. A nearly gapless cell's index can be a fifth from the others'.", "check_against_measurements": {"summary": "Against measurements on chalcogenide films and glasses, this method's mean error, and its root-mean-square error in a change, were: density 3% low and 4% (32 cases, and 1 with no value); Young's modulus 14% low and 20% (32 cases); index 7% high and 11% (18 cases); dielectric constant κ 4% high and 24% (8 cases, and 2 with no value); Tauc gap 22% low and 29% (27 cases). Over amorphous materials of all sorts, they were 1% high and 2% for 50 bond lengths, and 1% high and 13% for 53 coordination numbers. Between like materials the Tauc gap did no better than predicting no change. There were too few cases to judge dielectric constant κ. No formation energy or thermal conductivity was compared.", "properties": {"density": {"bar": "met", "least_change_taken_as_resolved": "10%"}, "Young's modulus": {"bar": "missed, with an error in a change of 20%, against a bar of 13% and 44% for predicting no change", "least_change_taken_as_resolved": "22%"}, "refractive index": {"bar": "missed, with an error in a change of 11%, against a bar of 3.5% and 22% for predicting no change", "least_change_taken_as_resolved": "13%"}, "mean bond length": {"bar": "missed, with an error in a change of 2.7% among films, against a bar of 2% and 22% for predicting no change", "least_change_taken_as_resolved": "4%"}, "mean coordination number": {"bar": "missed, with an error in a change of 13% (15% among films), against a bar of 10% and 69% for predicting no change", "least_change_taken_as_resolved": "17%"}}, "failed": {"Tauc gap, between like materials": "an error in a change of 29%, against a bar of 9% and 24% for predicting no change"}}, "atoms_in_the_cell": {"As": 9, "In": 21, "Te": 73}, "density_g_per_cm3": 5.661, "youngs_modulus_gpa": 21.049, "mean_coordination": 2.932, "mean_bond_length_angstrom": 2.825, "formation_energy_ev_per_atom": -0.104, "static_dielectric_constant": 29.309, "refractive_index": 4.265, "tauc_gap_ev": 0.722, "bulk_modulus_gpa": 18.641, "shear_modulus_gpa": 8.023, "electronic_dielectric_constant": 15.49, "hse06_gap_between_levels_at_gamma_ev": 0.779, "failures": [], "structure_from_the_learned_potential": {"cubic_cell_side_angstrom": 15.178, "positions_angstrom": {"As": [[5.389, 2.628, 13.058], [4.732, 7.393, 5.264], [0.518, 2.143, 1.002], [14.702, 2.37, 12.429], [10.513, 6.242, 4.845], [5.835, 0.246, 13.782], [1.207, 6.601, 7.966], [14.091, 1.105, 14.537], [4.859, 12.972, 1.157]], "In": [[1.831, 10.763, 12.257], [4.385, 7.68, 9.681], [13.497, 7.074, 10.647], [7.026, 6.528, 12.785], [10.137, 9.179, 2.64], [3.198, 0.279, 3.509], [8.597, 2.372, 6.91], [3.104, 3.901, 10.307], [8.435, 12.48, 12.616], [14.008, 14.529, 6.995], [2.478, 6.34, 4.298], [10.635, 0.766, 13.992], [10.682, 0.131, 5.261], [14.369, 7.856, 4.658], [10.951, 14.583, 9.494], [4.101, 11.103, 8.399], [4.229, 0.234, 9.148], [11.806, 2.911, 2.398], [2.674, 9.95, 3.37], [11.507, 10.674, 11.803], [9.062, 5.377, 9.395]], "Te": [[2.817, 8.965, 6.133], [12.176, 7.063, 2.946], [14.364, 4.044, 2.256], [2.632, 11.471, 0.836], [7.352, 11.269, 5.928], [6.014, 11.324, 13.469], [2.155, 9.499, 9.753], [1.712, 1.488, 8.864], [0.987, 7.812, 2.418], [13.205, 8.735, 14.52], [14.204, 11.55, 11.582], [6.848, 11.256, 0.967], [8.18, 0.157, 12.564], [8.443, 7.787, 4.364], [2.628, 12.985, 6.804], [9.755, 14.712, 1.18], [9.631, 3.869, 3.957], [10.97, 7.9, 11.89], [5.261, 8.767, 3.123], [9.611, 11.939, 10.089], [12.132, 14.442, 12.199], [13.326, 9.295, 8.895], [9.175, 8.227, 9.655], [0.575, 11.852, 4.252], [7.436, 9.131, 11.74], [3.242, 4.012, 2.798], [15.143, 0.34, 10.81], [12.669, 4.809, 13.904], [0.444, 15.034, 2.68], [2.768, 2.268, 12.802], [9.4, 9.083, 15.112], [4.255, 6.244, 12.064], [13.936, 10.915, 2.33], [7.177, 6.877, 0.38], [14.305, 11.517, 14.536], [8.132, 0.936, 4.516], [0.446, 12.8, 8.487], [8.395, 12.381, 3.641], [14.586, 1.153, 4.932], [1.535, 4.41, 14.215], [6.176, 9.192, 8.156], [11.769, 7.613, 7.132], [3.611, 5.54, 0.362], [8.649, 4.406, 11.953], [7.479, 13.476, 7.662], [6.018, 4.054, 3.364], [7.086, 4.092, 0.882], [0.583, 14.247, 14.569], [15.051, 7.408, 13.019], [4.649, 13.09, 3.764], [10.537, 11.603, 14.334], [11.204, 11.614, 3.405], [3.35, 2.202, 5.49], [12.969, 1.505, 8.666], [0.207, 5.36, 5.821], [11.484, 13.198, 6.914], [3.008, 9.312, 14.351], [7.466, 4.886, 7.188], [3.828, 1.183, 0.884], [4.99, 13.024, 10.454], [6.601, 0.731, 1.088], [5.543, 0.22, 6.678], [11.514, 2.595, 6.443], [10.523, 3.416, 15.059], [2.792, 13.443, 12.257], [12.039, 0.089, 2.729], [0.371, 5.054, 9.961], [5.648, 2.469, 10.416], [11.918, 5.328, 8.759], [3.62, 5.508, 7.868], [14.61, 10.151, 6.302], [8.65, 0.969, 9.302], [12.335, 3.282, 11.598]]}}, "structure_relaxed_by_dft": {"cubic_cell_side_angstrom": 15.379, "positions_angstrom": {"As": [[5.593, 2.898, 12.918], [4.67, 7.403, 5.286], [0.569, 2.271, 1.358], [15.072, 2.337, 12.657], [10.469, 6.218, 4.935], [6.082, 0.508, 13.594], [1.174, 6.698, 8.123], [14.5, 1.28, 14.901], [4.823, 12.833, 1.187]], "In": [[2.402, 10.741, 12.499], [4.387, 7.812, 9.913], [13.046, 7.385, 10.693], [7.043, 7.023, 13.041], [10.401, 9.291, 2.75], [3.055, 15.363, 3.3], [8.85, 2.585, 7.515], [2.844, 3.696, 10.143], [8.863, 13.029, 13.25], [14.078, 14.704, 7.126], [2.53, 6.199, 4.249], [11.737, 1.048, 14.429], [10.215, 15.063, 5.388], [14.572, 7.919, 4.641], [11.049, 14.897, 9.675], [4.12, 11.16, 8.352], [4.526, 0.302, 9.319], [11.962, 2.906, 2.625], [2.718, 10.008, 3.372], [11.454, 10.868, 12.107], [8.996, 5.784, 9.66]], "Te": [[2.886, 9.085, 6.249], [12.254, 7.046, 3.098], [14.505, 4.13, 2.528], [2.642, 11.307, 0.669], [7.667, 11.331, 6.079], [6.328, 11.96, 13.859], [2.176, 9.676, 9.907], [1.871, 1.231, 9.069], [1.0, 7.816, 2.456], [14.124, 8.709, 14.404], [14.022, 11.356, 11.095], [6.766, 11.073, 1.08], [8.712, 0.482, 13.308], [8.525, 7.894, 4.368], [2.732, 13.241, 6.862], [9.894, 15.364, 0.921], [9.609, 3.854, 3.959], [10.757, 8.141, 12.125], [5.232, 8.694, 3.056], [9.607, 12.367, 10.578], [12.452, 14.649, 12.303], [13.266, 9.434, 8.769], [8.882, 8.654, 9.807], [0.455, 11.822, 4.055], [7.37, 9.662, 12.015], [3.507, 3.857, 2.814], [15.06, 0.22, 11.118], [12.995, 5.094, 14.224], [0.154, 15.346, 2.938], [2.929, 2.427, 12.825], [9.706, 9.229, 0.011], [4.305, 6.563, 12.394], [14.168, 11.088, 1.982], [7.489, 7.148, 0.45], [15.109, 11.219, 13.719], [7.7, 1.195, 5.27], [0.521, 13.09, 8.574], [8.878, 12.715, 3.983], [15.016, 1.242, 5.354], [1.654, 4.382, 14.522], [6.241, 9.119, 8.22], [11.485, 7.786, 7.236], [3.573, 5.666, 0.503], [8.572, 4.803, 12.207], [7.535, 13.407, 7.895], [6.392, 4.171, 3.165], [7.136, 4.312, 0.563], [0.544, 14.506, 15.003], [15.224, 7.05, 12.366], [4.491, 12.967, 3.782], [10.999, 11.817, 14.749], [11.626, 11.712, 3.386], [3.604, 1.926, 5.233], [13.079, 1.567, 8.749], [0.205, 5.488, 5.946], [11.585, 13.322, 7.232], [3.553, 9.118, 14.432], [7.624, 5.079, 7.345], [3.319, 0.425, 0.486], [5.15, 13.134, 10.494], [6.129, 1.059, 0.75], [5.578, 15.135, 6.585], [11.487, 2.343, 6.499], [10.896, 3.606, 0.021], [2.972, 13.478, 12.262], [11.884, 0.074, 2.988], [0.267, 4.962, 9.951], [5.722, 2.81, 10.289], [11.829, 5.514, 8.815], [3.609, 5.671, 8.059], [14.781, 10.298, 6.178], [8.674, 0.993, 9.767], [12.761, 3.446, 12.02]]}}, "run_times": ["melt and quench on a learned NEP in LAMMPS, and an anneal on PET-MAD-S 1.6, 6 runs (97 to 103 atoms): 1,175 to 1,326 s each on 4 vCPUs (AMD EPYC).", "r²SCAN+rVV10 relaxation in VASP, 6 runs (97 to 103 atoms): 598 to 2,977 s each on 16 vCPUs (AMD EPYC, Intel Xeon).", "r²SCAN response to a field in VASP, 3 runs (97 to 103 atoms): 1,366 to 7,911 s each on 16 vCPUs (AMD EPYC, Intel Xeon).", "r²SCAN+rVV10 elastic constants in VASP, 6 runs (97 to 103 atoms): 883 to 1,308 s each on 16 vCPUs (AMD EPYC, Intel Xeon).", "HSE06 levels in VASP, 4 runs (97 to 103 atoms): 171 to 351 s each on 16 vCPUs (AMD EPYC, Intel Xeon).", "r²SCAN optical spectrum in VASP, 4 runs (97 to 103 atoms): 504 to 652 s each on 16 vCPUs (AMD EPYC).", "r²SCAN+rVV10 force constants in VASP, 2 runs (103 atoms): 564 to 965 s each on 16 vCPUs (AMD EPYC).", "r²SCAN response to a field in VASP, with no result: 14,255 s on 16 vCPUs (AMD EPYC)."]}